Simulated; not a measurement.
{"formula": "SrPtAuBi2", "space_group": "P2_1/m", "property": "optical response and colour of a metal", "method": {"name": "r²SCAN+rVV10", "program": "dft", "known_error": "In our tests on 21 metals, its reflectance near 633 nm missed the measured one by 4 percentage points in the median, but by 19 to 28 in copper, TiN and AuAl₂, and in an earlier test by 38 in VN."}, "notes": ["The spectrum is that of independent particles, without local fields or spin–orbit coupling. The free electrons' damping isn't calculated, but taken as 0.1 eV. The transitions between bands are smeared by 0.1 eV, and their lifetimes, which would smooth peaks and dips, are left out.", "A reflectance is a flat surface's at normal incidence, and the colour is that of its mirror reflection in daylight. They and ε are means over polarisations. The film is free-standing and has that mean ε, and the sunlight is AM1.5G. The sphere is far smaller than the wavelength, and a value for a range is a mean over photon energy.", "r²SCAN+rVV10 puts the filled d bands of Au too high, so any transitions from them begin too low, in a true metal by some tenths of an eV.", "The lowest plasmon is taken as the first energy at which ε₁ rises through zero with an ε₂ under 2, or under 5 if that zero is sharp. The strongest peak of energy loss can lie far higher. Over 8 eV ε₁ often grazes zero, so the plasmon can be many eV wide, and another zero could have counted. Its energy hasn't been tested against measurement."], "values": {"unscreened_plasma_energy_of_free_electrons_eV": 3.53, "least_unscreened_plasma_energy_over_polarisations_eV": 2.22, "polarisation_of_plasmon_and_onset": "in the direction in which the crystal conducts best", "lowest_plasmon_eV": 11.36, "interband_onset_eV": null, "reflectance_percent": {"450 nm": 47, "550 nm": 51, "633 nm": 50, "650 nm": 49}, "permittivity_at_633_nm": {"ε1": 1.7, "ε2": 17}, "interband_ε2": {"0.5 eV": 84, "0.75 eV": 45, "1 eV": 25, "1.25 eV": 18, "1.5 eV": 14, "2 eV": 17, "3 eV": 10, "5 eV": 6.8}, "colour_CIELAB": {"L*": 76, "a*": -2, "b*": 4, "C*": 4}, "sunlight_absorbed_by_an_opaque_piece_percent": 44, "daylight_through_a_10_nm_film_percent": 28, "width_of_hyperbolic_range_eV": 0.0, "absorption_of_a_small_sphere_in_water_um2_per_um3": {"400 to 700 nm": 18, "700 to 1350 nm": 7.3}, "mean_interband_ε2_from_800_to_2500_nm": 33}, "structure": {"cell": {"a": 5.082, "b": 4.651, "c": 11.244, "beta": 92.66}, "sites": [["Sr", "2e", 0.2068, 0.25, 0.2319], ["Pt", "2e", 0.8376, 0.25, 0.997], ["Au", "2e", 0.2415, 0.25, 0.6497], ["Bi", "2e", 0.3287, 0.25, 0.8941], ["Bi", "2e", 0.7398, 0.25, 0.5072]], "relaxed_in": "r²SCAN+rVV10", "starting_structure": "a calculated one, made by putting other elements into a structure from the Materials Project or the Crystallography Open Database and relaxing it with the learned potential PET-OMat"}, "ground_state": {"method": "r²SCAN+rVV10", "program": "dft", "energy_above_hull_meV_per_atom": 84, "magnetic_order": "none"}, "notes_on_the_results": {"notes": ["The free electrons' plasma energy is 3.53 eV (4.1 along b, 3.9 along a and 2.2 along c). The plasmon is given for light polarised in the direction in which the crystal conducts best. That polarisation's ε₁ first rises through zero at 1.66 eV, but with an ε₂ of 11 that is too damped to count as a plasmon. The lowest zero that is sharp, or has little loss, is the plasmon at 11.36 eV.", "Up to 8 eV, the mean ε₂ of the transitions between bands has a local peak of 17 at 2.0 eV. For light polarised in the direction in which the crystal conducts best, the ε₂ of the transitions between bands is already over 1 at 0.3 eV, the lowest energy that is looked at, so no onset is given. A clear window, in which it stays under 1 just above the plasmon, is looked for only where the plasmon lies under 5 eV.", "At 633 nm, by axis, ε is −4.2 + 18i at 8° from a, 2.6 + 13i along b and 6.7 + 20i nearly perpendicular to the ab plane. Depending on the polarisation, the reflectance runs from 43 to 57%, a contrast of 14 points.", "The absorption of a small sphere of it in water has no strong, clear peak between 0.5 and 5 eV, but rises to 75 μm² per μm³ by 5 eV. The sphere's plasmon needs ε₁ near −3.5 and a small ε₂.", "From 2.77 eV to 4.39 eV, ε₁ is negative for one polarisation and positive for another, and that is the widest of several such stretches. But to count as hyperbolic it has to be larger in size than ε₂ in both, and no such range is 0.05 eV wide. Within that stretch it comes nearest at 3.04 eV, where ε is −3.2 + 10i nearly perpendicular to the bc plane and 3.0 + 10i along b."]}, "run_times": {"this_property": ["r²SCAN+rVV10 single point with independent-particle optics (10 atoms, 240 k-points, 120-point k-mesh for the optics, 171 bands, k·p interpolation between the k-points): 47 s on 16 vCPUs (AMD EPYC)."]}}